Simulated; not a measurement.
{"formula": "Sr6Sn2NF", "space_group": "Fm-3m", "property": "electric field gradients and quadrupole couplings", "method": {"name": "r²SCAN+rVV10", "program": "dft", "known_error": "In our tests on 74 crystals, 83 quadrupole couplings of various elements lay typically 10% from the measured ones, and within 25% four times in five, though small ones can be far off."}, "notes": ["The gradients are for atoms at rest. Vzz is the tensor's principal value of largest size. A coupling is the size of eQVzz/h, for the isotope's tabulated quadrupole moment Q (Stone, IAEA, INDC(NDS)-0833, 2021).", "Spin–orbit coupling is left out, which can move the gradients at and beside Sn. In our tests it moved some heavy elements' by next to nothing, and Bi's in Bi₂Se₃ by over half.", "The remaining notes are on the crystal's structure and ground state.", "The ground state's two gaps alone don't show whether spin–orbit coupling has inverted the bands.", "With spin–orbit coupling a gap in r²SCAN+rVV10 is usually too narrow, unless the bands are inverted, so it needn't be nearer the real one than the gap without."], "caution": "The crystal's structure or ground state is in some doubt; see the notes after the results.", "structure": {"cell": {"a": 10.383}, "sites": [["Sr", "24e", 0.2422, 0, 0], ["Sn", "8c", 0.25, 0.25, 0.25], ["N", "4a", 0, 0, 0], ["F", "4b", 0.5, 0.5, 0.5]], "relaxed_in": "r²SCAN+rVV10", "starting_structure": "a calculated one from the Materials Project"}, "values": {"sites": {"Sr": {"Vzz_1e21_V_per_m2": -4.42, "asymmetry": 0.0, "Vzz_axis": "along ⟨100⟩ (along its bonds to F and N)", "isotope": "87Sr", "quadrupole_coupling_size_MHz": 32.6, "highest_NQR_line_MHz": 5.43}, "Sn": {"Vzz_1e21_V_per_m2": 0.0}, "N": {"Vzz_1e21_V_per_m2": 0.0}, "F": {"Vzz_1e21_V_per_m2": 0.0}}}, "ground_state": {"method": "r²SCAN+rVV10", "program": "dft", "energy_above_hull_meV_per_atom": 0, "magnetic_order": "none"}, "notes_on_the_results": {"notes": ["Among the atoms of Sr, Vzz lies along 3 different directions.", "The remaining notes are on the crystal's structure and ground state.", "In r²SCAN+rVV10, a gap as narrow as this crystal's is often half the real one, or less."]}, "run_times": {"this_property": ["r²SCAN+rVV10 single point with electric field gradients (10 atoms, 5×5×5 k-mesh): 12 s on 4 vCPUs (AMD EPYC)."]}}